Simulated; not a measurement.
{"film": "amorphous InGaZnO₄ (cooled at 270 K/ps)", "defect": "two H in an oxygen vacancy", "method": "Plane-wave PAW DFT in VASP 6.6.1, with the potentials In_d, Ga_d_GW, Zn, O and H, at 450 eV, in a periodic amorphous cell of about 72 metal atoms, made self-consistent at the one k-point (¼, ¼, ¼). Each run begins with a rough one in PBEsol, which in a charged cell gives a BRMIX warning, as it starts from neutral atoms. Every run is a single point at a structure that r²SCAN relaxed in our DFT code, in a cell that a learned potential had quenched. A defect's structure is a minimum from a search about one site. It needn't be the lowest there, nor its charge the stable one. The cell has one defect for about 100 O, and a uniform background cancels any charge. Its O are matched to the perfect film's by the least movement, which also names any vacant site, and a distance from the defect is from the nearest of that site and its H. r²SCAN and LAK are meta-GGAs, and HSE06 is a screened hybrid. A quadrupole coupling, as NMR sees it, is C_Q = eQV_zz/h, where V_zz is the largest principal value in size of the electric field gradient at the nucleus, with the atoms at rest and no spin. η is that tensor's asymmetry, from 0 to 1, and near 1 the sign of C_Q means little. Q is 2.85783 for ²H, −25.58 for ¹⁷O, 772 for ¹¹⁵In, 107 for ⁷¹Ga and 122 for ⁶⁷Zn, in mb (Pyykkö, Mol. Phys. 116, 1328, 2018), the last good to 8%. The cores are frozen, so their polarisation is left out. The atoms described are any H, any hydroxyl's O, the nearest metal to any H on metal and, where electrons are trapped, the nearby metal or pair of metals whose spheres gain most s electrons in r²SCAN. Beside an H, those must also match the metals that hold the electrons in our DFT code. If that leaves no O or no metal, the most changed one is added, which is that within 4 Å whose 1s level the defect moves most, up or down. In, Ga and Zn count as bonded to O within 2.65, 2.35 and 2.5 Å, and to H within 2.45, 2.2 and 2.25, and H to O within 1.3.", "film's_making": "The film is modelled by 8 cubic, periodic and stoichiometric cells of 168 atoms, with no surface and no hydrogen of their own. A learned potential cooled each from a melt, at 270 K/ps from 1,900 to 700 K, at no pressure. r²SCAN relaxed the cells to zero pressure, though a cube keeps a shear stress of about 1 GPa, and aged them: it put a vacancy (neutral, and +2) or a proton at each O, or a hydride beside each metal atom, relaxed, undid that and relaxed again, and kept any form that was over 0.04 eV lower with no O–O or metal–metal bond. A wider search can still find lower ones. A sputtered or ALD film isn't made so, and its structure may differ.", "known_errors": "Against PySCF's r²SCAN with all electrons in 11 small molecules, the gradients at In, Ga and Zn were on average 10 to 12% too small with the usual potentials, and 2 to 4% with semicore ones, which free the next s and p shells. With either they were about 4% too small at O, and 3% too large at H. In four cells of amorphous InGaZnO₄, semicore potentials raised In's by 10%, Ga's by 9% and Zn's by 4%. No value here is corrected for that. In five defects' cells with the usual potentials, a cutoff of 600 eV or four k-points moved an element's in r²SCAN by under 1% on average. No larger cell was tried, and no second code has repeated a film.", "lab_check": "Against seven measured couplings of Zn, Ga and O in crystalline oxides and hydroxides, r²SCAN's median miss was 20%, which misses our bar of 15%, LAK's 20% and HSE06's 18%. r²SCAN's were 20 to 26% too small at three Ga, 43% at the one Zn, and up to 17% too large at three O. With semicore potentials, which we tried afterwards, its median miss was 18%. We found none at In or H, or in a film.", "series": "Quadrupole couplings: pairs of H in oxygen vacancies in amorphous InGaZnO₄ (cooled at 270 K/ps)", "cell": {"name": "cell 3, site 167", "atoms_with_no_defect": "In24 Ga24 Zn24 O96", "side_Å": 13.01, "film's_density_g/cm³": 5.75}, "charge": "0", "hydrogen_is": "two H on metals", "metals_about_the_vacant_site_in_the_perfect_film": "In2Zn2", "atoms_within_4_Å_of_the_defect_or_described_below,_by_their_numbers_in_this_cell,_xyz_in_Å": "the vacant site: -0.24 -0.35 -2.20; H 167: 0.00 0.00 0.00; H 168: 0.05 -0.40 -2.44; Zn 65: 1.55 0.06 -2.20; Zn 67: -1.22 0.73 -0.88; Ga 34: 1.47 0.25 0.99; In 20: -1.04 0.04 -4.16; O 163: 0.06 0.24 2.37; O 150: 2.37 -0.41 -0.48; O 112: -1.89 1.48 -2.68; O 155: 0.70 -0.88 -5.07; O 139: -2.44 -1.40 -3.53; O 123: -1.78 2.06 0.61; O 148: -2.59 -1.02 -0.48; O 122: 0.18 2.47 -1.46; O 103: 1.92 2.07 0.72; O 162: 0.17 1.77 -4.43; O 77: 2.95 -1.26 -2.93; Ga 36: -0.97 -1.31 2.66; In 5: 1.84 -2.32 -4.33; O 136: 0.35 -3.50 -3.47; Zn 53: -1.76 1.43 2.46; O 158: -0.85 -2.81 1.64; O 119: 2.78 1.57 -2.68; Ga 26: -0.42 2.93 -3.18; Ga 31: -3.60 -1.39 -2.09; O 125: 2.66 -0.39 2.32; O 157: 0.22 -3.52 -0.61; In 7: -1.84 -3.09 -0.23; In 22: -0.45 3.63 0.19; O 149: -2.63 -0.39 2.70; In 6: 2.23 3.00 -1.26; Zn 48: -3.79 -0.45 1.00; In 18: 3.34 -2.12 -1.04", "about_this_form": ["The film doesn't go back once this defect is undone, so its changes include a lasting rearrangement."], "nuclei": [{"nucleus": "²H of atom 167", "is": "an H on metal", "neighbours_(and_how_many_O_each_metal_has)": "Zn at 1.67 Å (4 O), Ga at 1.79 Å (4 O); nearest O at 2.38 and 2.45 Å", "C_Q_MHz": {"r²SCAN": 0.07, "LAK": 0.072, "HSE06": 0.074}, "η": {"r²SCAN": 0.1, "LAK": 0.09, "HSE06": 0.11}}, {"nucleus": "²H of atom 168", "is": "an H on metal", "neighbours_(and_how_many_O_each_metal_has)": "Zn at 1.59 Å (3 O), In at 2.08 Å (5 O); nearest O at 2.71 and 2.75 Å", "C_Q_MHz": {"r²SCAN": 0.063, "LAK": 0.065, "HSE06": 0.064}, "η": {"r²SCAN": 0.23, "LAK": 0.23, "HSE06": 0.23}}, {"nucleus": "¹⁷O of atom 139", "is": "the most changed O within 4 Å", "neighbours_(and_how_many_O_each_metal_has)": "Ga at 1.85 Å (5 O), In at 2.09 Å (6 O), In at 2.11 Å (5 O)", "from_the_defect_Å": 2.78, "in_the_perfect_film": "Ga at 1.87 Å (4 O), In at 2.14 Å (6 O), In at 2.25 Å (6 O), In at 2.33 Å (6 O)", "moved_from_there_Å": 0.26, "in_the_perfect_film_in_r²SCAN": {"C_Q_MHz": 2.68, "η": 0.77}, "C_Q_MHz": {"r²SCAN": 5.94, "LAK": 5.48, "HSE06": 6.2}, "η": {"r²SCAN": 0.22, "LAK": 0.23, "HSE06": 0.21}}, {"nucleus": "⁶⁷Zn of atom 67", "is": "the nearest metal to an H on metal", "neighbours": "O at 2.06, 2.08, 2.26 and 2.31 Å; H at 1.67 Å; nearest metal Zn at 3.14 Å", "from_the_defect_Å": 1.67, "in_the_perfect_film": "O at 1.95, 1.98, 2.06, 2.09 and 2.29 Å; nearest metal Ga at 3.15 Å", "moved_from_there_Å": 0.28, "in_the_perfect_film_in_r²SCAN": {"C_Q_MHz": 21.5, "η": 0.99}, "C_Q_MHz": {"r²SCAN": -18.7, "LAK": -19.3, "HSE06": -19.4}, "η": {"r²SCAN": 0.39, "LAK": 0.38, "HSE06": 0.38}}, {"nucleus": "⁶⁷Zn of atom 65", "is": "the nearest metal to an H on metal", "neighbours": "O at 1.96, 2.00 and 2.06 Å; H at 1.59 Å; nearest metal In at 3.05 Å", "from_the_defect_Å": 1.59, "in_the_perfect_film": "O at 1.87, 1.96, 2.00 and 2.01 Å; nearest metal In at 3.08 Å", "moved_from_there_Å": 0.15, "in_the_perfect_film_in_r²SCAN": {"C_Q_MHz": -21.8, "η": 0.78}, "C_Q_MHz": {"r²SCAN": -23.1, "LAK": -23.5, "HSE06": -24.1}, "η": {"r²SCAN": 0.83, "LAK": 0.82, "HSE06": 0.8}}], "other_atoms_within_4_Å": {"columns": "the atom (and its neighbours), its distance from the defect in Å, C_Q in MHz in the perfect film in r²SCAN, the same here in r²SCAN, LAK and HSE06, and η here in r²SCAN", "rows": ["Ga 34 (4 O and 1 H, was 4 O) 1.79 -17.1 14.7 14.9 15.2 0.87", "In 20 (5 O and 1 H, was 6 O) 2.08 154 233 228 245 0.83", "O 163 (Ga2Zn2) 2.38 4.39 3.92 3.77 4.03 0.68", "O 150 (InGaZn) 2.45 5.00 4.18 3.73 4.43 0.93", "O 112 (InGa2Zn) 2.51 1.96 2.33 2.28 2.37 0.61", "O 155 (In3) 2.75 6.13 5.66 5.28 5.93 0.63", "O 123 (InZn3) 2.80 2.44 -1.20 1.14 -1.35 0.97", "O 148 (InGaZn2) 2.83 2.47 1.14 1.07 1.23 0.26", "O 122 (In2GaZn) 2.87 2.26 1.98 1.91 2.07 0.40", "O 103 (InGa2) 2.92 4.10 4.65 4.26 4.86 0.29", "O 162 (In2Ga) 2.95 4.54 4.72 4.35 4.93 0.26", "O 77 (In3Zn) 3.07 -2.55 2.73 2.54 2.92 0.76", "Ga 36 (4 O) 3.12 19.7 15.4 15.4 15.9 0.50", "In 5 (4 O, was 5 O) 3.24 292 -304 -300 -322 0.91", "O 136 (InGaZn, was In2GaZn) 3.29 -1.89 4.44 4.11 4.60 0.38", "Zn 53 (4 O) 3.35 32.4 24.9 25.5 25.3 0.26", "O 158 (InGa2Zn, was Ga2Zn) 3.36 5.12 3.31 3.10 3.48 0.86", "O 119 (In3Zn) 3.37 3.33 -2.31 -2.03 -2.52 0.62", "Ga 26 (5 O) 3.43 23.8 23.0 23.3 23.6 0.68", "Ga 31 (5 O, was 4 O) 3.52 8.4 -14.0 -14.1 -14.4 0.97", "O 125 (Ga2Zn) 3.55 5.35 5.97 5.64 6.13 0.71", "O 157 (InGa2) 3.58 3.87 4.28 3.96 4.47 0.33", "In 7 (5 O, was 6 O) 3.61 357 -302 -298 -320 0.66", "In 22 (5 O) 3.66 -215 188 187 198 0.72", "O 149 (InGaZn2) 3.79 -1.00 1.02 0.90 1.13 0.47", "In 6 (5 O) 3.94 359 336 333 351 0.35", "Zn 48 (4 O) 3.95 10.1 -14.1 -14.3 -14.7 0.72", "In 18 (5 O) 3.97 295 278 274 294 0.69"]}, "run_times": ["r²SCAN ground state, with core levels and field gradients, in VASP, 2 runs (168 to 169 atoms): 626 to 745 s each on 16 vCPUs (AMD EPYC, Intel Xeon).", "LAK ground state, with core levels and field gradients, in VASP (169 atoms): 586 s on 16 vCPUs (Intel Xeon).", "HSE06 ground state, with core levels and field gradients, in VASP (169 atoms): 3,220 s on 16 vCPUs (Intel Xeon)."]}